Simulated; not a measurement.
{"formula": "ScAlCO", "space_group": "R-3m", "property": "large polarons", "method": {"name": "r²SCAN, by Fröhlich's model and Feynman's solution of it, from the band masses, the Born charges and the vibrations at Γ", "program": "dft", "known_error": "In our tests on six simple semiconductors and halides, the electrons' coupling lay within 20% of the value that follows from measurements in five (listed by Devreese, arXiv:cond-mat/0004497) and was half of it in CuCl (whose measured phonon we took from memory), and holes, edges of d or f bands and compounds of Pb, Bi or Po weren't tested."}, "notes": ["Masses are in electron masses, at the polar phonons' energy from each band edge, and α is the Fröhlich coupling. The model leaves out short-range forces, which can trap a carrier whatever its α.", "Here k is in the reciprocal vectors of the cell that is given.", "The remaining notes are on the crystal's structure and ground state.", "A real form can lie above another if it is made at high pressure or temperature. DFT can also misrank two forms, as r²SCAN puts rutile above anatase, and hcp Co above bcc."], "caution": "Some of these results are doubtful; see the notes after them.", "structure": {"cell": {"a": 3.27, "c": 30.08}, "sites": [["Sc", "3a", 0, 0, 0], ["Sc", "3b", 0, 0, 0.5], ["Al", "6c", 0, 0, 0.2391], ["C", "6c", 0, 0, 0.1181], ["O", "6c", 0, 0, 0.3002]], "relaxed_in": "r²SCAN", "starting_structure": "a measured one from the Crystallography Open Database"}, "values": {"electron_frohlich_coupling": 0.898, "electron_polaron_binding_meV": 70, "electron_polaron_mass_m_e": 0.62, "hole_frohlich_coupling": 0.941, "hole_polaron_binding_meV": 74, "hole_polaron_mass_m_e": 0.77, "mean_longitudinal_polar_phonon_meV": 77}, "ground_state": {"method": "r²SCAN", "program": "dft", "energy_above_hull_meV_per_atom": 15, "magnetic_order": "none"}, "notes_on_the_results": {"notes": ["ε∞ is 7.82 and ε₀ is 21.8, and 1/ε∞ − 1/ε₀, as a mean over directions, is 0.0825. The longitudinal polar modes that screen most lie between 46 and 97 meV.", "Electrons, at the zone-boundary point k = (0, 0.5, 1): the conductivity mass is 0.51, and α uses ⟨√m⟩² = 0.64. Summed over the polar modes, α is 0.90, and with a mean phonon of 77 meV the length √(ħ/2mω) is 8.8 Å. The polaron is bound by 70.4 meV, and its mass is 0.62. With the band's anisotropy, the coupling is taken to add to the polaron's mass as α = 1.14 would in a round band. By direction and band, the masses run from about 0.23 to 1.7 or more, so one mass stands for them only roughly.", "Holes, at Γ: the conductivity mass is 0.61, and α uses ⟨√m⟩² = 0.68, over 2 bands. Summed over the polar modes, α is 0.94, and with a mean phonon of 78 meV the length √(ħ/2mω) is 8.5 Å. The polaron is bound by 74.0 meV, and its mass is 0.77. With the band's anisotropy, the coupling is taken to add to the polaron's mass as α = 1.25 would in a round band. By direction and band, the masses run from about 0.19 to 9.0 or more, so one mass stands for them only roughly.", "With so narrow a calculated gap, ε∞ and a light band's mass can be far off, and the polarons' values with them.", "The remaining notes are on the crystal's structure and ground state.", "The crystal lies 15 meV per atom above another structure of this formula, one from the Materials Project in space group P6_3mc.", "At its size, the gap in r²SCAN is typically 20 to 40% too narrow, by our tests, and can be under half the real one."]}, "run_times": {"this_property": ["r²SCAN DFPT Γ-point phonons, permittivity and Born charges with their ground state (8 atoms, 256 k-points, 968-point k-mesh for the density and further k-points of its own for the field's response): 26 s on 16 vCPUs (AMD EPYC).", "r²SCAN single point with band energies, 2 runs (8 atoms, 256 k-points): 6 s (bands at 56 k-points) and 7 s (bands at 98 k-points) on 4 vCPUs (AMD EPYC).", "Together these used 7.8 vCPU-minutes."]}}